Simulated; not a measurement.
{"formula": "Mn3Rh4Ga", "space_group": "I4/mmm", "property": "relaxed structure and formation energy", "method": {"name": "r²SCAN", "program": "dft", "known_error": "On magnetic metals in our tests, it missed measured formation enthalpies by 0.08 eV per atom and volumes by 2% on average. Its competing phases and elements may have used any of our builds. Put on one zero, their energies agreed within 0.13 meV per atom in nine of ten, but about one magnetic run in fifty ended in another state."}, "notes": ["A learned potential took the relaxation's first steps, and DFT finished it. No distortion of lower symmetry was looked for, except any that an order of spins or orbitals brings, so the crystal may be unstable against one.", "The hull is built from a list of measured and predicted phases of these elements, in the same method. Most of those were relaxed by a learned potential and then loosely by DFT, which in a few left the potential's cell as it was.", "In our tests the cohesive energies of 22 transition metals missed by 0.4 eV per atom on average, and a compound carries its elements' errors in proportion.", "The states at the Fermi level are averaged over about 0.1 eV.", "A label such as Mn1 counts that element's sites, in the structure's order.", "The formation energy is relative to antiferromagnetic δ-Mn (lower in r²SCAN than its usual form), fcc Rh and α-Ga.", "Our list of phases has no other structure of this formula, so none was compared.", "r²SCAN can give a metal moments that are too large, or that the real one lacks, and can choose the wrong order.", "r²SCAN's large moments on Mn made several metals' volumes over 5% too large in our tests."], "caution": "Some of these results are doubtful; see the notes after them.", "structure": {"cell": {"a": 4.243, "c": 12.3}, "sites": [["Mn", "2a", 0, 0, 0], ["Mn", "4e", 0, 0, 0.2501], ["Rh", "8g", 0, 0.5, 0.1226], ["Ga", "2b", 0, 0, 0.5]], "relaxed_in": "r²SCAN", "before_relaxation": {"source": "a calculated one from the Alexandria database", "space_group": "I4/mmm", "cell": {"a": 4.279, "c": 12.178}, "sites": [["Mn", "2a", 0, 0, 0], ["Mn", "4e", 0, 0, 0.2501], ["Rh", "8g", 0, 0.5, 0.1251], ["Ga", "2b", 0, 0, 0.5]]}}, "values": {"formation_energy_eV_per_atom": -0.549, "energy_above_hull_meV_per_atom": 2, "cohesive_energy_eV_per_atom": 4.83, "band_gap_eV": 0.0, "states_at_fermi_level_per_eV_per_atom": 0.63, "unenhanced_sommerfeld_coefficient_mJ_per_K2_per_mol_of_atoms": 1.48, "density_g_per_cm3": 9.69, "volume_Å3_per_atom": 13.84, "magnetic_order": "antiferromagnetic", "kind_of_order_is_decided_in_this_method": true, "net_moment_μB_per_formula_unit": 0.0, "dimensions_of_bonding": 3, "is_polar": false, "nearest_neighbours_Å": {"Mn–Rh": 2.6, "Rh–Ga": 2.6}, "neighbours": {"Mn1": "8 Rh at 2.60 Å, 4 Ga at 3.00 Å and 2 Mn at 3.08 Å", "Mn2": "8 Rh at 2.64 Å, 5 Mn (4 at 3.00 and 1 at 3.08 Å) and 1 Ga at 3.07 Å", "Rh": "6 Mn (2 at 2.60 and 4 at 2.64 Å), 2 Ga at 2.60 Å and 6 Rh (4 at 3.00, 1 at 3.02 and 1 at 3.13 Å)", "Ga": "8 Rh at 2.60 Å and 6 Mn (4 at 3.00 and 2 at 3.07 Å)"}, "lowest_mixture_of_other_formulas": [{"formula": "MnRh", "space_group": "Pm-3m", "share_of_atoms": 0.5, "formation_energy_eV_per_atom": -0.42, "structure_is_from": "the Materials Project"}, {"formula": "Rh2MnGa", "space_group": "Fm-3m", "share_of_atoms": 0.5, "formation_energy_eV_per_atom": -0.681, "structure_is_from": "the Materials Project"}], "energy_above_that_mixture_meV_per_atom": 2}, "notes_on_the_results": {"notes": ["In its magnetic order, a distortion strains the crystal by up to 0.4%, which is averaged out in the structure that is given."]}, "run_times": {"relaxation_and_ground_state": ["The learned potential PET-OMat, first guess at the structure, which DFT may not use (8 atoms): 9 s on 4 vCPUs (Intel Xeon).", "r²SCAN single point, 11 runs (spin-polarised): from 8 s (8 atoms, 100 k-points) to 29 s (8 atoms, 800 k-points) on 4 vCPUs (AMD EPYC), summing to 2.9 min.", "r²SCAN single point, 6 runs (16 atoms, spin-polarised): from 11 s (288 k-points, light settings) to 25 s (400 k-points) on 16 vCPUs (AMD EPYC), summing to 1.7 min.", "r²SCAN relaxation, 3 runs (spin-polarised, 6 steps): from 10 s (8 atoms, 400 k-points) to 24 s (16 atoms, 200 k-points) on 16 vCPUs (AMD EPYC), summing to 57 s.", "r²SCAN single point with band energies (16 atoms, 400 k-points, bands at 282 k-points, spin-polarised): 67 s on 16 vCPUs (AMD EPYC).", "Together these used 72 vCPU-minutes."]}}